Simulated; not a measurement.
{"material": "amorphous Ga₄₅In₃₆Sn₁₁Zn₈ oxide", "nominal_atomic_percent": {"Ga": 17.89, "In": 14.31, "O": 60.24, "Sn": 4.37, "Zn": 3.18}, "how_its_cells_were_made": "The learned potential PET-MAD-S 1.6 cooled 6 melts of about 99 atoms (starting temperature 3200 to 4000 K) at 69 to 87 K/ps, with its pressure corrected to DFT's, to 45% of their starting temperature, and then to 300 K in a few ps. VASP, in r²SCAN+rVV10 without spin, then relaxed each glass's atoms and volume at 0 K. Springs kept the hot anions from pairing. So fast a quench leaves more disorder than a real glass has, and the composition may really crystallise or unmix.", "cell": "Number 3 of 6. One cell's values scatter about the glass's.", "atoms_in_the_cell": {"Ga": 17, "In": 15, "O": 59, "Sn": 4, "Zn": 3}, "structure": {"method": "A learned potential's quench, last relaxed in r²SCAN+rVV10 by our DFT code.", "cubic_cell_side_angstrom": 10.726, "positions_angstrom": {"Ga": [[0.67, 6.69, 3.27], [4.53, 10.61, 10.72], [8.8, 8.96, 7.29], [3.5, 5.68, 2.75], [10.18, 6.65, 6.45], [7.69, 7.54, 10.58], [7.66, 10.11, 9.66], [10.09, 9.47, 1.47], [10.66, 1.99, 7.17], [2.36, 8.69, 1.42], [3.74, 2.87, 1.31], [9.9, 6.16, 0.46], [6.89, 4.73, 0.35], [0.3, 3.98, 9.5], [0.12, 9.06, 4.67], [4.58, 7.39, 9.99], [7.11, 9.0, 4.73]], "In": [[2.53, 1.72, 8.96], [1.43, 4.23, 5.48], [5.74, 8.44, 1.99], [9.43, 1.31, 4.14], [3.94, 4.63, 8.41], [0.74, 3.75, 2.21], [7.25, 1.03, 6.46], [8.2, 4.13, 7.02], [9.03, 1.8, 0.92], [1.62, 0.91, 3.44], [4.07, 2.19, 6.05], [6.61, 3.52, 3.37], [5.22, 0.78, 3.5], [8.43, 6.04, 3.56], [0.19, 9.85, 9.35]], "O": [[9.14, 2.19, 6.06], [3.87, 8.74, 0.32], [4.08, 7.43, 2.85], [6.0, 2.21, 4.97], [10.4, 8.38, 3.0], [9.49, 8.28, 5.64], [7.02, 8.61, 6.48], [10.2, 0.45, 2.28], [5.93, 6.76, 0.35], [8.64, 6.1, 7.27], [3.24, 4.66, 1.24], [7.02, 2.65, 7.8], [3.4, 1.13, 4.46], [3.32, 10.46, 9.11], [7.25, 5.05, 2.13], [4.08, 1.76, 10.58], [7.91, 8.33, 8.91], [2.12, 2.19, 1.85], [1.55, 7.79, 4.7], [10.56, 8.51, 7.89], [3.61, 4.31, 6.2], [4.31, 2.53, 8.11], [0.46, 2.78, 4.03], [5.25, 2.47, 2.22], [9.43, 7.92, 0.58], [10.17, 5.86, 4.7], [7.22, 4.89, 5.06], [1.1, 5.87, 6.84], [1.78, 6.96, 1.64], [2.94, 9.17, 6.42], [4.13, 7.07, 5.67], [8.28, 5.74, 10.35], [3.25, 6.4, 9.24], [0.43, 5.75, 9.99], [1.66, 2.47, 6.63], [6.03, 0.31, 9.55], [7.29, 7.78, 3.37], [7.43, 2.83, 0.02], [8.34, 2.44, 2.81], [5.07, 10.45, 1.73], [10.04, 3.54, 8.05], [10.2, 5.54, 2.17], [8.42, 10.68, 7.9], [5.39, 4.23, 10.04], [4.82, 4.81, 3.71], [5.24, 0.4, 6.65], [5.31, 9.47, 4.21], [10.48, 3.23, 0.41], [7.05, 9.16, 0.51], [7.79, 10.71, 4.64], [0.6, 0.99, 8.61], [5.27, 8.2, 8.51], [0.32, 0.1, 4.95], [9.23, 10.64, 10.58], [1.89, 5.17, 3.61], [2.14, 3.71, 9.39], [1.01, 9.57, 0.49], [2.49, 9.7, 2.99], [5.81, 5.42, 7.45]], "Sn": [[5.93, 2.36, 9.46], [4.43, 9.7, 7.63], [5.22, 5.42, 5.53], [3.48, 8.62, 4.45]], "Zn": [[6.83, 7.07, 7.66], [2.35, 7.27, 6.69], [2.19, 5.78, 0.02]]}}, "density": {"method": "The volume that VASP's r²SCAN+rVV10 gave after the learned potential's quench.", "known_error": "It was 4% from the measured density (root mean square) in 45 oxide glasses and dense films.", "g_per_cm3": 6.09}, "thermal_conductivity": {"method": "Calculated by the harmonic theory of Allen and Feldman, in r²SCAN+rVV10 without spin, by our plane-wave PAW DFT code. That relaxed the cell's atoms again at its volume, to 0.003 eV/Å, and found its force constants by perturbation theory, at 500 eV and Γ. They were interpolated to 4×4×4 wavevectors, with the long-ranged forces of the Born charges. A mode's diffusivity sums its couplings to the others by the heat flux, and we gave that sum's delta function a Gaussian's standard deviation of 1 meV, which is four spacings of the lower half of the modes. The modes have Bose–Einstein statistics, and the structure is frozen at every temperature. Anharmonicity, the long free paths of sound waves, any electrons' heat and a film's interfaces are left out.", "known_error": "It usually reads low, and it failed its check on films. For about 55 bulk oxide glasses at room temperature, it gave a median 0.8 of the measured value, and 0.65 to 1.1 for eight in ten. About a quarter of those were measured as diffusivities, which we multiplied by our own heat capacities. For 19 oxide and nitride films the median was 0.8 too, but that range was 0.5 to 1.6, and it predicted the changes between one laboratory's films no better than assuming none. In–Zn and In–Ga–Zn oxides read 0.45 to 0.75, and no oxide of Hf or Zr could be checked. Other temperatures are nearly unchecked, and the cold values can be much lower still, as Si₃N₄'s was at 100 K.", "at_300_k_w_per_m_k": 0.752, "along_x_y_and_z_at_300_k_w_per_m_k": [0.717, 0.793, 0.745], "by_temperature_w_per_m_k": {"100 K": 0.423, "150 K": 0.556, "200 K": 0.646, "250 K": 0.708, "300 K": 0.752, "400 K": 0.805, "500 K": 0.835, "600 K": 0.852}}, "dielectric_response": {"method": "Perturbation theory in r²SCAN+rVV10 by our DFT code, on a shifted 2×2×2 mesh, with the ions' part from the harmonic modes at Γ. One soft mode can dominate that part in a cell.", "known_error": "These weren't themselves checked against measurements. In 356 oxide cells both constants were a median 2% above those of a method in VASP, whose static constant erred by about 25% against measured oxides. That one was 1.6 to 1.8 times too high for five of nine films with much La or Zr, and only 0.4 to 0.6 of the four highest measured constants, those of Nb₂O₅, SrTa₂O₆, LaLuO₃ and a bismuth borate.", "electronic_dielectric_constant": 4.06, "static_dielectric_constant": 14.4, "mean_born_charges_e": {"Ga": 2.96, "In": 3.27, "O": -2.05, "Sn": 3.83, "Zn": 2.18}}, "run_times": ["r²SCAN+rVV10 relaxation, perturbation theory with a field and Allen–Feldman sums in our DFT code (98 atoms): 675 s on 16 vCPUs (AMD EPYC)."]}